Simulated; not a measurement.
{"formula": "CaBePF", "space_group": "P4/nmm", "property": "effective masses", "method": {"name": "r²SCAN without spin–orbit coupling or phonons, as the bare bands' conductivity masses, averaged over each edge's carriers at 300 K", "program": "The DFT code and BoltzTraP2 26.3.1", "known_error": "In our tests against HSE06 with spin–orbit coupling, r²SCAN's mean masses were 8% off for the electrons of 12 semiconductors and 13% off for the holes of nine, which were mostly too light."}, "notes": ["A carrier's mass is the harmonic mean over directions.", "The distance to the next band is the least at one k-point, among the states within 0.1 eV of the edge.", "The remaining notes are on the crystal's structure and ground state.", "The gap in r²SCAN is typically 20 to 30% too narrow, by our tests."], "structure": {"origin_choice": 2, "cell": {"a": 3.708, "c": 8.479}, "sites": [["Ca", "2c", 0.25, 0.25, 0.3395], ["Be", "2a", 0.75, 0.25, 0], ["P", "2c", 0.25, 0.25, 0.8508], ["F", "2b", 0.75, 0.25, 0.5]], "relaxed_in": "r²SCAN", "starting_structure": "a calculated one from the Alexandria database"}, "values": {"electron_mass_mₑ": 0.48, "electron_masses_by_direction_mₑ": {"in the ab plane": 0.33, "along c": 5.4}, "electron_density_of_states_mass_mₑ": 0.75, "effective_density_of_conduction_states_at_300_K_per_cm3": 1.6e+19, "conduction_bottom_at": "Γ", "distance_to_the_next_conduction_band_eV": 0.39, "hole_mass_mₑ": 0.51, "hole_masses_by_direction_mₑ": {"in the ab plane": 0.34, "along c": 44}, "hole_density_of_states_mass_mₑ": 3.6, "effective_density_of_valence_states_at_300_K_per_cm3": 1.7e+20, "valence_top_at": "Γ", "distance_to_the_next_valence_band_eV": 0.0}, "ground_state": {"method": "r²SCAN", "program": "dft", "energy_above_hull_meV_per_atom": 0, "magnetic_order": "none"}, "notes_on_the_results": {"notes": ["Two bands meet at the valence top, to within 5 meV."]}, "run_times": {"this_property": ["r²SCAN single point with band energies, 5 runs (8 atoms, 72 k-points): from 3 s (bands at 1 k-point) to 10 s (bands at 246 k-points) on 4 vCPUs (Intel Xeon), summing to 37 s.", "r²SCAN single point with band energies, 2 runs (8 atoms, 72 k-points, bands at 320 k-points): 4 s each on 16 vCPUs (AMD EPYC).", "BoltzTraP2, band interpolation and Boltzmann transport (8 atoms, 4 bands, 642 irreducible k-points): 19 s on 4 vCPUs (AMD EPYC).", "Together these used 5.9 vCPU-minutes."]}}